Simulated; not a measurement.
{"formula": "CsYCdSe3", "space_group": "Cmcm", "property": "each d shell's own U and V, and the gap and moments with them", "method": {"name": "linear response for U and V in r²SCAN, starting from the crystal as relaxed in r²SCAN+rVV10", "program": "dft", "settings": {"element": "Y"}, "run_in": "r²SCAN+U+V", "as_run": ["The DFT code calculated U and V by linear response in r²SCAN, without spin and with no atom moved, and repeated that until they were self-consistent."], "by_quantity": ["band gap: r²SCAN with its own U and V"], "in_general": "U, the repulsion within a d shell, and V, that with the ligands' p shells, come from their occupations' response to shifted levels, self-consistently in r²SCAN, on the ground state's structure and magnetic order. A U belongs to its functional and orbitals, here the 2+ ions'. Gaps missed measured ones by 0.4 eV on average in chlorides, bromides and chalcogenides, and 1 in oxides. MnF₂'s is over 3 eV too narrow. The DFT code calculates the states, their responses and each U and V. Our own scripts take means, gaps and orbitals' shares from its outputs, and the middle of any V that it gives only as a range.", "caveats": ["U and V are calculated, but the orbitals on which they act were chosen here partly for giving gaps nearer to some measured ones, perhaps including this crystal's."]}, "notes": ["The DFT code calculated U and V by linear response in r²SCAN, without spin and with no atom moved, and repeated that until they were self-consistent."], "values": {"mean_U_by_linear_response_in_r²SCAN_in_eV": 2.42, "mean_V_to_the_ligands_by_linear_response_in_r²SCAN_in_eV": 0.32, "band_gap_by_r²SCAN+U+V_in_eV": 2.75, "band_gap_by_r²SCAN+U_with_its_own_U_and_no_V_in_eV": 2.76, "largest_moment_of_an_atom_by_r²SCAN+U+V_in_μB": 0}, "structure": {"cell": {"a": 4.247, "b": 15.82, "c": 11.094}, "sites": [["Cs", "4c", 0, 0.2571, 0.25], ["Y", "4a", 0, 0, 0], ["Cd", "4c", 0, 0.5431, 0.25], ["Se", "4c", 0, 0.9407, 0.25], ["Se", "8f", 0, 0.379, 0.5444]], "relaxed_in": "r²SCAN+rVV10", "starting_structure": "a measured one from the Crystallography Open Database"}, "notes_on_the_results": {"notes": ["U: Y 2.42 eV. V: Y–Se 0.32 eV at 2.90 to 2.93 Å.", "Raising the d levels of one Y atom drives electrons out of its shell at 0.260 per eV with the potential held, and at 0.161 once the other electrons have responded. U is roughly the difference of those two rates' reciprocals.", "Occupations of the natural d orbitals, out of 1: Y, 1.26 electrons, 0.23, 0.20, 0.07 × 3 of each spin.", "Band gap: U and V give 2.75 eV, the same U alone gives 2.76 eV, and plain r²SCAN gives 2.69 eV.", "Within 0.3 eV of the k-mesh's band edges, the valence band is 96% Se p, and the conduction band 16% Se p and 83% other orbitals. Here d is counted on the 2+ ions' orbitals, and the other orbitals are all the rest, such as s bands and the other cations' empty shells."]}, "run_times": {"this_calculation": ["r²SCAN+U+V self-consistent Hubbard parameters by DFPT with ground states and bands (12 atoms, 6 k-points, 6-point q-mesh): 3.5 min on 16 vCPUs (AMD EPYC)."]}}